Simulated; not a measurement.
{"formula": "Hf2Ti4Al3N3", "space_group": "C2/c", "property": "plasma frequency and Fermi velocity", "method": {"name": "r²SCAN", "program": "The DFT code and BoltzTraP2 26.3.1", "known_error": "In our tests on 28 metals, its plasma frequencies missed the measured ones by 13% in the median and were mostly too high, most of all in the magnets Fe and FeSn, at 1.7 and 2.6 times the measured."}, "notes": ["BoltzTraP2 interpolated the bands from 3852 irreducible k-points. The sums over the Fermi surface are at 300 K, without spin–orbit coupling. The plasma frequency is Drude's, unscreened. All electrons are taken to have one mean free path λ, which isn't calculated. Correlations that make electrons heavier are left out."], "structure": {"cell": {"a": 9.169, "b": 5.292, "c": 13.933, "beta": 102.78}, "sites": [["Hf", "8f", 0.0467, 0.0819, 0.8955], ["Ti", "8f", 0.1105, 0.4135, 0.0803], ["Ti", "8f", 0.2249, 0.4185, 0.4198], ["Al", "4e", 0, 0.4858, 0.25], ["Al", "8f", 0.2156, 0.132, 0.2506], ["N", "4c", 0.25, 0.25, 0], ["N", "8f", 0.0826, 0.2476, 0.4999]], "relaxed_in": "r²SCAN", "starting_structure": "a calculated one from the Open Quantum Materials Database"}, "values": {"plasma_frequency_eV": 2.59, "rms_fermi_velocity_1e5_m_per_s": 2.9, "resistivity_times_mean_free_path_1e-16_ohm_m2": 23.0, "lowest_plasma_frequency_eV": 2.14, "highest_plasma_frequency_eV": 2.93, "resistivity_times_mean_free_path_along_best_axis_1e-16_ohm_m2": 18.9, "resistivity_times_mean_free_path_along_worst_axis_1e-16_ohm_m2": 28.9}, "ground_state": {"method": "r²SCAN", "program": "dft", "energy_above_hull_meV_per_atom": 2, "magnetic_order": "none"}, "notes_on_the_results": {"notes": ["The plasma frequency is 2.93 eV at 9° from a, 2.64 along b and 2.14 at 9° from the normal to the ab plane, with a root mean square of 2.59. On their own k-mesh, these sums have 0.42 states per eV and atom at the Fermi level.", "The resistivity times λ is 18.9 × 10⁻¹⁶ Ω m² at 15° from a, 23.3 along b and 28.9 at 15° from the normal to the ab plane, with a harmonic mean of 23.0."]}, "run_times": {"this_property": ["r²SCAN single point with band energies, 13 runs (24 atoms, 160 k-points): from 24 s (bands at 70 k-points) to 2.1 min (bands at 963 k-points) on 16 vCPUs, summing to 18 min.", "BoltzTraP2, band interpolation and Boltzmann transport, 4 runs (24 atoms, 10 bands): from 3 s (70 irreducible k-points) to 9 s (1,313 irreducible k-points) on 4 vCPUs (AMD EPYC), summing to 19 s.", "BoltzTraP2, band interpolation and Boltzmann transport (24 atoms, 10 bands, 3,852 irreducible k-points): 32 s on 32 vCPUs (AMD EPYC).", "Together these used 5.2 vCPU-hours."]}}